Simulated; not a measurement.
{"formula": "Tl2PtI4", "space_group": "P4/mmm", "property": "refractive index and optical absorption", "method": {"name": "r²SCAN+rVV10 by independent particles, moved to HSE06's gap, without excitons, local fields, phonons or spin–orbit coupling", "program": "dft", "known_error": "In our tests on 54 crystals with direct gaps over 1.2 eV, it missed the refractive index measured below the gap by 3% on average, while Abbe numbers were about a quarter too high, and absorption near the edge was often only half the measured."}, "notes": ["If p, d or f levels of Tl, Pt and I form a band edge, spin–orbit coupling mixes them, which can brighten a weak or forbidden transition, though not one that parity forbids, and can shrink the spread between polarisations.", "The onsets share the error of HSE06's gap. In our tests on nine compounds of Pd, Pt or Ir without moments, none an oxide, fluoride or chloride, HSE06 missed the measured gap by 0.3 eV on average, either way.", "In our tests on five halides of Tl or Pb, HSE06's gap with the coupling was 0.4 to 1.0 eV narrower than the measured one.", "Coordinates of k are in the reciprocal axes of the conventional cell.", "The remaining notes are on the crystal's structure and ground state.", "With spin–orbit coupling a gap in r²SCAN+rVV10 is usually too narrow, so it needn't be nearer the real one than the gap without."], "caution": "Some of these results are doubtful; see the notes after them.", "values": {"refractive_index_at_long_wavelengths": 2.34, "electronic_permittivity": 5.47, "refractive_index_at_589_nm": 2.49, "refractive_index_at_589_nm_by_polarisation": {"across c": 2.58, "along c": 2.31}, "birefringence_at_long_wavelengths": 0.218, "birefringence_at_589_nm": 0.271, "abbe_number": null, "onset_of_direct_absorption_at_1_per_μm_eV": 3.11, "onset_above_band_gap_eV": 1.54, "onset_of_direct_absorption_at_10_per_μm_eV": 3.49, "direct_absorption_at_589_nm_per_μm": 0.03, "efficiency_of_an_ideal_solar_cell_0.5_μm_thick_by_direct_absorption_percent": 3.7}, "structure": {"cell": {"a": 7.867, "c": 4.458}, "sites": [["Tl", "2e", 0, 0.5, 0.5], ["Pt", "1a", 0, 0, 0], ["I", "4j", 0.2354, 0.2354, 0]], "relaxed_in": "r²SCAN+rVV10", "starting_structure": "a calculated one, made by putting other elements into a structure from the Materials Project or the Crystallography Open Database and relaxing it with the learned potential PET-OMat"}, "ground_state": {"method": "r²SCAN+rVV10", "program": "dft", "energy_above_hull_meV_per_atom": 48, "magnetic_order": "none"}, "notes_on_the_results": {"notes": ["Every transition is moved up by 0.72 eV, which makes the least direct gap 1.95 eV, as in HSE06. The band gap in HSE06 is 1.56 eV, and without phonons nothing is absorbed between the two.", "The transition across r²SCAN+rVV10's least direct gap, at a point near k = (0.5, 0.5, 0.13), is forbidden or nearly so: its Kane energy 2|p|²/m is under 0.01 eV. The first transition at that point whose mean Kane energy is 1 eV or more lies 2.42 eV higher.", "Direct absorption that is under 1 per μm, but can still matter in a thick piece, begins at the least direct gap of 1.95 eV.", "Some polarisation reaches 1 per μm at 3.06 eV, and at 3.87 eV all of them do, a spread of 0.81 eV. By axis, it is first reached at 3.06 eV across c and 3.87 eV along c.", "Up to 9 eV, the mean ε₂, smoothed by 0.1 eV, has peaks of 9.4 at 4.6 eV and 10 at 5.4 eV.", "Light of 589 nm lies above the direct gap, so the index there is the real part of a complex one, which we haven't tested and which can change fast with the wavelength. The mean index rises by 0.1338 from 656 to 486 nm, for an Abbe number of 11.2, which doesn't count, since the crystal absorbs at or near those wavelengths.", "Sunlight (AM1.5G) offers 26.7 mA/cm² above the band gap of 1.56 eV, of which a film 500 nm thick on a mirror, with no reflection at its front, absorbs 3.3 by direct transitions. With only the radiative loss of a perfect absorber with that gap, a film's efficiency would be 3.7%. With so indirect a gap a real film also absorbs with a phonon's help, as silicon does, and could be far more efficient.", "Spin–orbit coupling, which is left out, narrows the least direct gap by 0.16 eV, and may move the onsets by as much. The absorption at 589 nm could then be much stronger.", "The remaining notes are on the crystal's structure and ground state.", "In our tests on compounds of Rh, Ir, Pd, Pt or Au with oxygen or a halogen, so narrow a gap in r²SCAN+rVV10 was typically 45 to 65% narrower than HSE06's, which may itself be too wide."]}, "run_times": {"this_property": ["HSE06 single point with band energies (7 atoms, 54 k-points, bands at 4 k-points): 22 s on 16 vCPUs (Intel Xeon).", "r²SCAN+rVV10 single point with independent-particle optics (7 atoms, 128 k-points, 108 bands, k·p interpolation between the k-points): 77 s on 4 vCPUs (Intel Xeon).", "r²SCAN+rVV10 single point with independent-particle optics (7 atoms, 128 k-points, 1 k-point for the optics, 18 empty bands): 44 s on 4 vCPUs (Intel Xeon).", "Together these used 14 vCPU-minutes."]}}